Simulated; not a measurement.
{"formula": "Al2O3", "space_group": "R-3c", "property": "point defect", "of": {"defect": "Ti on Al's site"}, "method": {"name": "HSE06 supercell at one k-point, with the atoms relaxed from where r²SCAN left them after a search in PBEsol, and corrected for its size, with r²SCAN's changes of energy in a larger supercell of 190 atoms", "program": "VASP 6.6.1, with our DFT code for the band gap and the permittivities, and pydefect 0.10.1 for the correction", "known_error": "Twenty donors' levels were 0.13 eV from measured ones on average, but the eight deeper than 0.1 eV were 0.3 off and the worst 1.2; those tests had no larger supercell and no relaxation in the hybrid."}, "notes": ["Charges from +1 to −3 were calculated, in a supercell of 80 atoms whose images lie 9.5 Å apart. There, at one mean-value k-point, away from Γ, VASP relaxed 23 defect structures with PBEsol, and then, with r²SCAN, the best at each charge that the defect held. A relaxation stops, often at its first step in the second functional, once it is predicted to gain under 4 meV more in the first or 8 meV in the second, and that gain is counted. One that runs out of steps may have up to 50 meV left. The size correction (after Kumagai and Oba) uses a static permittivity of 9.3 to 11.3 by axis.", "Where Ti has a partly filled d or f shell, its levels are less sure, since its starting structures and spins are r²SCAN's, and a hybrid too can misplace such a shell.", "Each charge's spin was chosen in PBEsol, at a k-point that splits degenerate levels, so a higher one may be the true one. Only the nearest neighbours are listed, so longer bonds may be left out.", "The remaining notes are on the crystal's structure and ground state.", "The gap in r²SCAN is typically 20 to 30% too narrow, by our tests."], "caution": "Some of these results are doubtful; see the notes after them.", "values": {"host_band_gap_eV": 8.09, "stable_charges": [1, 0, -1], "transition_levels": [{"charges": "+1/0", "above_valence_band_eV": 4.02, "below_conduction_band_eV": 4.07}, {"charges": "0/-1", "above_valence_band_eV": 6.2, "below_conduction_band_eV": 1.9}], "capture_of_a_carrier": {"charge_before": 1, "captures": "electron", "zero_phonon_line_eV": 4.07, "relaxation_energy_eV": 1.31, "mean_phonon_energy_meV": 98, "huang_rhys_factor": 13.3, "classical_barrier_to_nonradiative_capture_eV": 1.46, "emission_peak_if_radiative_eV": 2.76, "emission_width_at_300_K_eV": 0.86}}, "structure": {"cell": {"a": 4.759, "c": 12.995}, "sites": [["Al", "12c", 0, 0, 0.1481], ["O", "18e", 0.3064, 0, 0.25]], "relaxed_in": "r²SCAN", "starting_structure": "a measured one from the Crystallography Open Database"}, "ground_state": {"method": "r²SCAN", "program": "our DFT code", "energy_above_hull_meV_per_atom": 0, "magnetic_order": "none"}, "notes_on_the_results": {"notes": ["VASP then relaxed the perfect cell and five of the defect's structures in HSE06, on the same lattice. The perfect cell's atoms hardly moved. The valence-band top is the perfect cell's highest level, moved by r²SCAN's step from its k-point to the true top, and the gap of 8.1 eV is HSE06's by our DFT code.", "With r²SCAN, VASP also relaxed the states that are stable or nearly so in a larger supercell, of 190 atoms whose images lie 12.7 Å apart, and corrected them likewise. That changed their energies by −0.01 eV at +1, −0.02 eV at 0 and −0.09 eV at −1. HSE06 wasn't run in that cell, and its energies at those charges are given the same changes.", "As the Fermi level rises through the gap, the defect's charge goes from +1 to 0, then −1. (+1/0) lies 4.02 eV above the valence-band top and 4.07 eV below the conduction-band bottom. (0/−1) lies 6.20 eV above the valence-band top and 1.90 eV below the conduction-band bottom.", "Counting from the valence-band top, the study from r²SCAN's energies, in the same gap, has (+1/0) at 4.48 eV; (0/−1) at 6.39 eV.", "At a charge of +1, it has 6 O at 1.86 to 2.03 Å, where Al had 6 O at 1.86 to 1.97 Å. At a charge of 0, with one unpaired electron and 95% of the atoms' spin on one Ti, it has 6 O at 1.91 to 2.07 Å, where Al had 6 O at 1.86 to 1.97 Å. At a charge of −1, with two unpaired electrons and 97% of the atoms' spin on one Ti, it has 6 O at 2.02 to 2.13 Å, where Al had 6 O at 1.86 to 1.97 Å.", "The defect's own relaxation in HSE06 gained 0.00 eV at +1, 0.01 eV at 0, 0.01 eV at −1, 0.02 eV at −2 and 0.03 eV at −3.", "At a charge of +1 the defect can capture an electron from the conduction-band bottom, which frees 4.07 eV. The atoms then move, by 1.0 amu^½ Å in mass-weighted distance, and give 1.31 eV to phonons, so the emission peaks at 2.76 eV. Of that relaxation, 0.51 eV is the correction for the cell's size, mostly for the ions' polarisation beyond it. The motion and its forces are only those within the cell. By the forces that set off that motion, the phonons' mean energy is 98 meV, and so the Huang–Rhys factor is 13. That makes the band 0.84 eV wide at half its height in the cold, and 0.86 eV at 300 K. The two states' parabolas cross 1.5 eV up, which is the classical barrier to capture without light. Any error in HSE06's gap passes into these energies. Stiff modes rule the phonons' mean energy, so the Huang–Rhys factor is a lower bound. In our one test, HSE06 put the emission of C in GaN 0.6 eV too low.", "HSE06 often makes so wide a gap too narrow, by a few tenths of an eV or, in the widest, by over 2 eV, so levels may lie further from one edge or both than is given, and one just inside the true gap may be missed."]}, "run_times": {"this_property": ["Our DFT code, r²SCAN single point (10 atoms, 100 k-points): 6 s on 4 vCPUs (Intel Xeon).", "Our DFT code, HSE06 single point with band energies (10 atoms, 4×4×4 k-mesh, bands at 1 k-point): 9 s on 16 vCPUs (AMD EPYC).", "Our DFT code, r²SCAN single point with band energies (10 atoms, 6×6×6 k-mesh, bands at 4 k-points): 5 s on 4 vCPUs (Intel Xeon).", "Our DFT code, r²SCAN DFPT Γ-point phonons, permittivity and Born charges with their ground state (10 atoms, 100 k-points, 100-point k-mesh for the density and further k-points of its own for the field's response): 9 s on 16 vCPUs (AMD EPYC).", "pydefect, finite-size charge corrections, 32 runs: 2 to 3 s each on 4 vCPUs, summing to 74 s.", "Its runs, timed or not, include those on the perfect crystal, and the semilocal search for the defect's structures."]}}